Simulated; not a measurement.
{"formula": "Mg4ZnO5", "space_group": "C2/m", "property": "point defect", "of": {"defect": "Zn vacancy"}, "method": {"name": "HSE06 supercell at one k-point, with the atoms held where r²SCAN left them after a search in PBEsol, and corrected for its size", "program": "VASP 6.6.1, with our DFT code for the band gap and the permittivities, and pydefect 0.10.1 for the correction", "known_error": "This sort of defect wasn't checked systematically, but donors' levels deeper than 0.1 eV were 0.3 eV from measured ones on average, and anion vacancies' 0.5 eV; it binds localised holes less deeply than our study in r²SCAN, by up to 2 eV in the widest gaps."}, "notes": ["Charges from +2 to −2 were calculated, in a supercell of 100 atoms whose images lie 9.9 Å apart. There, at one mean-value k-point, away from Γ, VASP relaxed 29 defect structures with PBEsol, and then, with r²SCAN, the best at each charge that the defect held. A relaxation stops, often at its first step in the second functional, once it is predicted to gain under 4 meV more in the first or 8 meV in the second, and that gain is counted. One that runs out of steps may have up to 50 meV left. The size correction (after Kumagai and Oba) uses a static permittivity of 11.5 to 12.3 by axis.", "At a charge of 0 or above, the vacancy's holes can bond the anions around it in many ways. So further starting structures brought those anions together, or moved one towards the empty site. The most promising new structures, if any, were also relaxed in r²SCAN, and count where it finds them clearly lower. A still lower one isn't ruled out.", "Only the nearest neighbours are listed, so longer bonds may be left out.", "The remaining notes are on the crystal's structure and ground state.", "The gap in r²SCAN is typically 20 to 30% too narrow, by our tests."], "caution": "Some of these results are doubtful; see the notes after them.", "structure": {"cell": {"a": 9.89, "b": 2.984, "c": 7.304, "beta": 119.53}, "sites": [["Mg", "4i", 0.2017, 0, 0.7996], ["Mg", "4i", 0.4016, 0, 0.602], ["Zn", "2a", 0, 0, 0], ["O", "2c", 0, 0, 0.5], ["O", "4i", 0.2013, 0, 0.303], ["O", "4i", 0.3974, 0, 0.1022]], "relaxed_in": "r²SCAN", "starting_structure": "a calculated one from the Alexandria database"}, "values": {"host_band_gap_eV": 5.4, "stable_charges": null, "transition_levels": [{"charges": "+2/-1", "above_valence_band_eV": null, "below_conduction_band_eV": null}, {"charges": "-1/-2", "above_valence_band_eV": 0.74, "below_conduction_band_eV": 4.66}]}, "ground_state": {"method": "r²SCAN", "program": "our DFT code", "energy_above_hull_meV_per_atom": 18, "magnetic_order": "none"}, "notes_on_the_results": {"notes": ["VASP then ran HSE06 on four of the defect's structures and on the perfect cell, with the atoms held. Those are the states that were stable in r²SCAN or might become so, and the hybrid hasn't tested any other charge. The valence-band top is the perfect cell's highest level, moved by r²SCAN's step from its k-point to the true top, and the gap of 5.4 eV is HSE06's by our DFT code.", "As the Fermi level rises through the gap, the defect's charge seems to go from +2 to −1, then −2. (+2/−1) isn't settled: at a charge of 0, a further hole may well be held like the one before it, but this method can't show by how much. Whatever that state's energy, the charges +1 and −1 cross 0.27 eV above the valence-band top and 5.13 eV below the conduction-band bottom, so the acceptor level is at least that deep. The charge of +2 may not be stable at all, since the state at a charge of 0 may lie lower. (−1/−2) lies 0.74 eV above the valence-band top and 4.66 eV below the conduction-band bottom.", "Counting from the valence-band top, the study from r²SCAN's energies, in the same gap, has (+2/0) not settled; (0/−1) not settled; (−1/−2) at 1.50 eV. That study's energy at a charge of −1 isn't plain r²SCAN's, whose self-interaction tends to spread a carrier. The trapped hole's energy is taken from its orbital, as calculated in the same structure without that carrier. Not all of that study's levels are settled.", "At a charge of −2, its 6 nearest O (at first 2.13 Å away) move about 0.1 Å outwards. At a charge of −1, with one unpaired electron and 72% of the atoms' spin on one O, its 6 nearest O (at first 2.13 Å away) move about 0.1 Å outwards. At a charge of +2, one O atom nearby moves 1.8 Å, into the empty site, and then has 2 O at 1.49 to 1.53 Å.", "At a charge of +1, HSE06 leaves a force of 1.7 eV/Å, net of any in the perfect cell, on an atom of a localised state that misses being stable by 0.19 eV, so that state might gain up to some tenths of an eV by relaxing. With self-interaction taken out, the study in r²SCAN traps a hole 1.50 eV from the valence-band top, at a charge of −1. Methods can differ by half an eV or more on such a carrier, even on one structure.", "These further numbers aren't settled. By HSE06's own states, at +2, +1, −1 and −2, (+2/−1) lies 0.37 eV above the valence-band top.", "The study in r²SCAN has these doubts, which the hybrid hasn't tested. With the Fermi level at the valence-band top, Mg on Zn's site and a distant vacancy of Mg together cost 0.8 eV less, so there this vacancy may turn into such a pair.", "HSE06 often makes so wide a gap too narrow, by a few tenths of an eV or, in the widest, by over 2 eV, so levels may lie further from one edge or both than is given, and one just inside the true gap may be missed."]}, "run_times": {"this_property": ["Our DFT code, r²SCAN single point (10 atoms, 108 k-points): 5 s on 4 vCPUs (Intel Xeon 6975P-C).", "Our DFT code, HSE06 single point with band energies (10 atoms, 81 k-points, bands at 4 k-points): 25 s on 16 vCPUs (AMD EPYC).", "Our DFT code, r²SCAN single point with band energies (10 atoms, 225 k-points, bands at 4 k-points): 6 s on 4 vCPUs (AMD EPYC 9R45).", "Our DFT code, r²SCAN DFPT Γ-point phonons, permittivity and Born charges with their ground state (10 atoms, 108 k-points, further k-points of its own for the field's response): 68 s on 4 vCPUs (Intel Xeon Platinum 8488C).", "pydefect, finite-size charge corrections, 30 runs: 2 to 4 s each on 4 vCPUs (AMD EPYC), summing to 82 s.", "Its runs, timed or not, include those on the perfect crystal, and the semilocal search for the defect's structures."]}}